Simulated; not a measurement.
{"formula": "RbPu2F7", "space_group": "Cmmm", "property": "magnetic ground state among collinear orders", "method": {"name": "r²SCAN+U (U = 1 eV on Pu)", "program": "dft", "known_error": "Our tests don't give its error for the magnetic order of a compound of Np or Pu, and it can choose the wrong order, or give one to a crystal that really has none."}, "notes": ["The moments are spins alone, and a site's is that within a sphere whose radius is about 0.4 of its atom's shortest bond.", "The values with spin–orbit coupling rest on a further run, with no atom moved and the spins started along c. All the others leave it out. A small change in an actinide's spin doesn't show that the coupling matters little.", "The moments on plutonium are the spins alone, without the orbital moment, which opposes the spin and is usually as large or larger. The real moments on plutonium, and their order, may be quite different, or they may vanish. With five 5f electrons plutonium's real moment is about 1 μB at most, and with six it is zero, so a larger spin here doesn't mean a larger real moment.", "With spin–orbit coupling a gap in r²SCAN+U is usually too narrow, so it needn't be nearer the real one than the gap without."], "caution": "Some of these results are doubtful; see the notes after them.", "values": {"magnetic_order": "antiferromagnetic", "kind_of_order_is_decided_in_this_method": true, "net_moment_μB_per_formula_unit": 0.0, "site_moments_μB": {"Pu": [4.38, -4.38]}, "with_spin_orbit": {"sizes_of_spin_moments_μB": {"Pu": 4.23}}, "without_it_on_the_same_k_points": {"sizes_of_spin_moments_μB": {"Pu": 4.38}}, "list_of_orders": [{"order": "the ground state's order (spins opposed in all of the Pu–Pu pairs at 3.93 Å, all at 4.55 Å and none at 4.60 Å)", "energy_meV_per_magnetic_atom": -2.8}, {"order": "spins opposed in all of the Pu–Pu pairs at 3.93 Å, all at 4.55 Å and all at 4.60 Å", "energy_meV_per_magnetic_atom": -2.7}, {"order": "spins opposed in half of the Pu–Pu pairs at 3.93 Å, all at 4.55 Å and none at 4.60 Å", "energy_meV_per_magnetic_atom": -1.9}, {"order": "spins opposed in all of the Pu–Pu pairs at 3.93 Å, none at 4.55 Å and none at 4.60 Å", "energy_meV_per_magnetic_atom": -1.9}, {"order": "parallel spins", "energy_meV_per_magnetic_atom": 0}]}, "structure": {"cell": {"a": 7.362, "b": 11.957, "c": 4.551}, "sites": [["Rb", "2a", 0, 0, 0], ["Pu", "4j", 0, 0.3076, 0.5], ["F", "2c", 0.5, 0, 0.5], ["F", "4i", 0, 0.2905, 0], ["F", "8q", 0.1873, 0.145, 0.5]], "relaxed_in": "r²SCAN+U (U = 1 eV on Pu)", "starting_structure": "a calculated one from the Alexandria database"}, "ground_state": {"method": "r²SCAN+U", "program": "dft", "energy_above_hull_meV_per_atom": 82}, "notes_on_the_results": {"notes": ["By their coarse meshes of k-points, the list's energies can be several meV off.", "Spins are opposed in all of the Pu–Pu pairs at 3.93 Å and in all at 4.55 Å. The pairs that F bridges at over 140° are Pu–F–Pu at 4.55 Å (170°), all opposed; and Pu–F–Pu at 4.60 Å (180°), all parallel.", "This is the lowest state found from 12 collinear starts. The list's distances and energies, per Pu, are from rougher runs with fewer k-points, on the structure relaxed from parallel spins. With the full k-points, and relaxed only where that promised a gain, this state lies 2.9 meV per Pu below parallel spins. Relaxing this order promised next to no gain, so its structure is the one to which the parallel start relaxed. The list leaves out further states, from −1.8 up.", "The electrons with a U may settle in several states, and this is the lowest that a search found in this cell."]}}